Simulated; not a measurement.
{"formula": "CeRhAs", "space_group": "Pnma", "property": "a calculation that gave no result", "of": "relaxed structure and ground state", "method": {"name": "LAK", "program": "VASP 6.6.1", "in_general": "The crystal is relaxed with density functional theory in VASP, a plane-wave PAW code, using LAK, a meta-GGA functional, with spin. DFT starts from a learned potential's guess (PET-MAD or PET-OMat) where that lies near the starting structure, and from the starting structure too where the guess goes far. A few collinear magnetic orders are tried wherever a moment survives, and the relaxation keeps the starting symmetry unless such an order lowers it. All this is at 0 K, for perfectly ordered crystals, without zero-point energy, spin–orbit coupling, a Hubbard U or long-range dispersion forces. VASP gives the energies, forces and stresses, and our own optimiser moves the atoms and the cell, with the stress corrected for the finite cutoff."}, "notes": ["Its times may leave out other runs that it had begun."], "structure": {"relaxed_in": null, "starting_structure": "a measured one from the Crystallography Open Database", "before_relaxation": {"space_group": "Pnma", "cell": {"a": 7.535, "b": 4.308, "c": 7.365}, "sites": [["Ce", "4c", 0.0018, 0.25, 0.2278], ["Rh", "4c", 0.2212, 0.25, 0.5758], ["As", "4c", 0.2639, 0.25, 0.9125]]}}, "notes_on_the_results": {"notes": ["The electrons settled in another state when the bands were calculated."]}, "run_times": {"this_calculation": ["VASP, LAK single point, 20 runs (12 atoms): from 13 min (90 k-points, light settings) to 3.2 h (90 k-points, spin-polarised, light settings) on 4 vCPUs, summing to 16 h.", "VASP, LAK single point, 36 runs (spin-polarised): from 11 min to 2.9 h (both of those: 12 atoms, 90 k-points, light settings) on 16 vCPUs, summing to 39 h.", "The learned potential PET-OMat, finite-difference Hessian to precondition DFT's relaxation, 22 runs: from 6 s to 15 s (both of those: 12 atoms) on 4 vCPUs (AMD EPYC), summing to 3.9 min.", "VASP, LAK relaxation, 15 runs (12 atoms): from 15 min (54 k-points, 6 steps) to 5.0 h (90 k-points, spin-polarised, 10 steps) on 16 vCPUs, summing to 31 h.", "VASP, LAK relaxation, 9 runs (spin-polarised): from 48 min (12 atoms, 200 k-points, 7 steps) to 8.4 h (24 atoms, 90 k-points, 13 steps) on 32 vCPUs, summing to 30 h.", "VASP, LAK single point, with its SCF unconverged, 4 runs (12 atoms, 90 k-points, spin-polarised, light settings): 1.7 to 2.7 h each on 16 vCPUs (AMD EPYC), summing to 8.9 h.", "VASP, check of an input that wasn't run, unfinished, 3 runs: 2 s each on 16 vCPUs (AMD EPYC), summing to 6 s.", "VASP, LAK relaxation, with its SCF unconverged (12 atoms, 80 k-points, spin-polarised): 2.8 h on 16 vCPUs (Intel Xeon).", "VASP, LAK single point with band energies, 3 runs (12 atoms, 200 k-points, bands at 120 k-points, spin-polarised): 41 to 45 min each on 16 vCPUs (Intel Xeon), summing to 2.1 h.", "Together these used 2356 vCPU-hours."]}}